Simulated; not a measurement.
{"formula": "ZnSc2S4", "space_group": "Fd-3m", "property": "Seebeck coefficient against doping and temperature", "of": {"carriers": "holes"}, "method": {"name": "Boltzmann equation at a constant relaxation time, on r²SCAN's bands with spin–orbit coupling", "program": "The DFT code and BoltzTraP2 26.3.1", "known_error": "In our tests on 18 doped crystals with gaps under 1 eV in r²SCAN, it missed 76 measured coefficients by 24 μV/K in the median, and nine in ten by under 100."}, "notes": ["BoltzTraP2 interpolated the bands from 42 k-points that symmetry leaves distinct, and misses further points near the edges by about 1 meV.", "Each mass is that of one parabolic band with as many holes and the same conductivity or Seebeck coefficient. Those are of the holes alone, and count the undoped crystal's own among them.", "While one sign of carrier conducts, the coefficient depends on how the relaxation time changes with energy, and not on its length. The second set of values has scattering in proportion to the density of states, which in doped crystals missed measurements by more, nearly always falling short, and sometimes had the wrong sign.", "Doping only moves the Fermi level in the static crystal's bands, which is crude at 10²¹ per cm³. Phonon drag and polarons are left out, and whether the crystal can be so doped or so heated isn't calculated."], "caution": "Some of these results are doubtful; see the notes after them.", "values": {"net_doping_per_cm3": [1e+18, 1e+19, 1e+20, 1e+21], "seebeck_coefficient_microvolt_per_K": {"300 K": [534, 339, 166, 56], "600 K": [648, 451, 260, 104], "900 K": [542, 509, 316, 140]}, "seebeck_coefficient_with_scattering_by_density_of_states_microvolt_per_K": {"300 K": [461, 268, 106, 31], "600 K": [571, 376, 192, 60], "900 K": [-118, 419, 246, 87]}, "conductivity_over_relaxation_time_1e18_per_ohm_m_s": {"300 K": [0.033, 0.32, 3.1, 30], "600 K": [0.031, 0.31, 3.1, 29], "900 K": [0.035, 0.3, 3.0, 28]}, "undoped_seebeck_coefficient_microvolt_per_K": {"600 K": -320, "900 K": -194}, "undoped_seebeck_coefficient_with_scattering_by_density_of_states_microvolt_per_K": {"600 K": -744, "900 K": -506}, "undoped_conductivity_over_relaxation_time_1e18_per_ohm_m_s": {"600 K": 0.0007, "900 K": 0.024}, "undoped_carriers_of_each_sign_per_cm3": {"600 K": 6400000000000000.0, "900 K": 2.4e+17}, "fermi_level_below_the_valence_band_top_eV": {"300 K": [-0.09, -0.03, 0.05, 0.22], "600 K": [-0.25, -0.13, 0.0, 0.21], "900 K": [-0.42, -0.25, -0.06, 0.18]}, "conductivity_mass_in_electron_masses": {"300 K": [0.86, 0.87, 0.9, 0.93], "600 K": [0.91, 0.91, 0.92, 0.96], "900 K": [0.95, 0.95, 0.95, 1.0]}, "seebeck_mass_in_electron_masses": {"300 K": [1.4, 1.4, 1.5, 1.9], "600 K": [1.7, 1.7, 1.7, 1.9], "900 K": [1.8, 1.8, 1.8, 1.8]}, "highest_power_factor_over_relaxation_time_1e10_W_per_m_K2_s": {"300 K": 11, "600 K": 32, "900 K": 55}, "doping_at_that_power_factor_per_cm3": {"300 K": 4e+20, "600 K": 7e+20, "900 K": 9e+20}, "seebeck_coefficient_at_that_power_factor_microvolt_per_K": {"300 K": 90, "600 K": 124, "900 K": 145}, "with_a_coefficient_of_at_least_100_microvolt_per_K": {"highest_power_factor_over_relaxation_time_1e10_W_per_m_K2_s": {"300 K": 11}, "doping_at_that_power_factor_per_cm3": {"300 K": 3e+20}, "seebeck_coefficient_at_that_power_factor_microvolt_per_K": {"300 K": 101}}, "gap_of_these_bands_eV": 0.9}, "structure": {"origin_choice": 2, "cell": {"a": 10.491}, "sites": [["Zn", "8a", 0.125, 0.125, 0.125], ["Sc", "16d", 0.5, 0.5, 0.5], ["S", "32e", 0.2545, 0.2545, 0.2545]], "relaxed_in": "r²SCAN", "starting_structure": "a calculated one from the Materials Project"}, "ground_state": {"method": "r²SCAN", "program": "dft", "energy_above_hull_meV_per_atom": 3, "magnetic_order": "none"}, "notes_on_the_results": {"notes": ["The undoped crystal's own electrons and holes change the coefficient by 10 μV/K or more up to 10¹⁸ per cm³ at 900 K, and the second set's often at heavier doping and lower temperature too. Those values hang on the gap, and on giving electrons and holes the same relaxation time. r²SCAN usually makes a gap too narrow. HSE06 gives these bands a gap of 1.53 eV.", "The bands have a gap of 0.90 eV, against a gap of 0.93 eV without spin–orbit coupling.", "Within 0.3 eV of their top, the valence bands have maxima at Γ (one valley, shared by 2 bands) and at Γ (one valley, 0.09 eV lower).", "The undoped values hang on the gap, and the coefficient above all on the assumption that electrons and holes have the same relaxation time. At 600 K they hold only for a perfect crystal, since a real one's defects can outnumber so few carriers. At 300 K the gap is too wide for the sums to give them.", "The highest power factor is sought among the dopings of 10¹⁷ to 10²¹ per cm³ that give the coefficient the carriers' own sign, and leave the Fermi level within 0.5 eV of the gap. At 300 K its coefficient is under 100 μV/K in size, so the carriers' own conduction of heat would leave a poor thermoelectric.", "The remaining notes are on the crystal's structure and ground state.", "Learned potentials relaxed some other structures of this formula and put them higher, and DFT didn't calculate them, so one may still be lower.", "At its size, the gap in r²SCAN is typically 20 to 40% too narrow, by our tests, and can be under half the real one."]}, "run_times": {"this_property": ["r²SCAN+SOC single point with band energies, 3 runs (14 atoms, 4×4×4 k-mesh): from 11 s (bands at 10 k-points) to 21 s (bands at 42 k-points) on 16 vCPUs (AMD EPYC), summing to 43 s.", "BoltzTraP2, band interpolation and Boltzmann transport (14 atoms, 8 bands, 42 irreducible k-points): 3 s on 4 vCPUs (AMD EPYC).", "BoltzTraP2, band interpolation and search for valleys (14 atoms, 8 bands, 42 irreducible k-points): 2 s on 4 vCPUs (AMD EPYC).", "Together these used 12 vCPU-minutes."]}}